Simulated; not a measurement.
{"formula": "La2MnRhO6", "space_group": "C2/m", "property": "Bader charges", "method": {"name": "r²SCAN+U (U = 1.7 eV on Mn), with Bader's analysis of the density", "program": "our DFT code", "known_error": "In our tests on over 100 crystals, our DFT code's and VASP's mean charges of an element differed by 0.01 e in the median, and by about 0.3 e at most, in perchlorates, where our DFT code's match a calculation with all the electrons."}, "notes": ["A Bader charge is not an oxidation state: in a salt it's usually smaller, and in an alloy it also counts how the atoms share the space.", "Our own script averages the atoms' charges, and gives any maximum of the density on a bond between two like atoms of a non-metal or metalloid to those atoms.", "The remaining notes are on the crystal's structure and ground state.", "In our tests on oxides, the gap in r²SCAN with a U missed measured ones by 0.5 eV on average, and was about as often too wide as too narrow.", "r²SCAN+U can choose the wrong magnetic order, or give one to a crystal that really has none."], "caution": "The crystal's structure or ground state is in some doubt; see the notes after the results.", "structure": {"cell": {"a": 9.762, "b": 5.416, "c": 5.552, "beta": 122.83}, "sites": [["La", "4i", 0.2519, 0, 0.761], ["Mn", "2a", 0, 0, 0], ["Rh", "2d", 0, 0.5, 0.5], ["O", "4i", 0.2546, 0, 0.3406], ["O", "8j", 0.053, 0.2471, 0.8118]], "relaxed_in": "r²SCAN+U (U = 1.7 eV on Mn)", "starting_structure": "a calculated one from the Alexandria database"}, "values": {"mean_charges_e": {"La": 2.15, "Mn": 1.81, "Rh": 1.34, "O": -1.24}, "mean_basin_volumes_Å3": {"La": 17.6, "Mn": 7.5, "Rh": 11.5, "O": 11.5}}, "ground_state": {"method": "r²SCAN+U", "program": "our DFT code", "energy_above_hull_meV_per_atom": 20, "magnetic_order": "antiferromagnetic"}, "notes_on_the_results": {"notes": ["The remaining notes are on the crystal's structure and ground state.", "Another structure of this formula, one from the Materials Project in space group P2_1/c, lies 6 meV per atom below the crystal."]}, "run_times": {"this_property": ["Our DFT code, r²SCAN+U single point with Bader charges (20 atoms, 150 k-points, spin-polarised): 35 s on 16 vCPUs (AMD EPYC)."]}}